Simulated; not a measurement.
{"property": "charge levels of a point defect", "host": "rock-salt MgO", "formula": "MgO", "space_group": "Fm-3m", "defect": "Na on a site of Mg", "symbol": "Na_Mg", "method": "The defects' values and the gaps are calculated by DFT, and not measured. The main ones are the hybrid HSE06's, with PBE0's and r²SCAN's beside them where those were obtained. The program is the DFT code (and for some runs version 0.2.0), a plane-wave PAW code, at 420 eV, with one mean-value k-point in each supercell. In every functional the cell is held at r²SCAN's lattice, and the host's sites and the distances between them are r²SCAN's. At each charge r²SCAN relaxed many starts in the small cell (sites, bonds made or broken, spins and random moves), and the best of those in the main cell. HSE06 then relaxed the best few at the charges that might be stable, with further starts where a carrier might settle on one atom. PBE0, whose gap is wider, relaxed HSE06's lowest states again. Charged cells have Kumagai and Oba's correction (Phys. Rev. B 89, 195205), by our own code, with the static permittivity. Band edges are the perfect crystal's in the same functional, a hybrid's from a coarse mesh plus r²SCAN's change to a fine one, and they aren't shifted to the measured gap. As a check of the size, r²SCAN's lowest structures were relaxed again in the large cell. There is no spin–orbit coupling, dispersion term or vibrational energy. Each run's spin is collinear and fixed. Open shells with no net spin were tried only on dangling bonds in a covalent crystal, or where some moments had turned over by themselves. Holes on separate anions were mostly tried only with parallel spins, so their net spin is undecided.", "known_error": "Against 60 measured levels of pairs, most of them in Si and none a deep one in an oxide, this method's HSE06 missed by 0.09 eV on average and by at most 0.42, so close levels or spins may be in the wrong order, and 14 of the 60 came out metastable or at or beyond a band's edge. Against 18 measured binding energies HSE06 missed by 0.21 eV on average and by at most 0.74, nearly always binding too strongly. Other functionals' values weren't checked against measurements. Levels in wide-gap oxides and nitrides are probably less sure, since they move with the share of exact exchange. The large cell moved about 95% of r²SCAN's levels and bindings by 0.09 eV or less, though it tends to move a layered host's further. Searching 61 defects again, with three times the random moves, found a lower state in HSE06 for 5 of them, by 0.2 to 0.5 eV, and at 7 of 183 stable charges.", "definitions": "Each charge has the lowest sites, shape and spin that were found for it, so a level may join states on unlike sites. Levels are thermodynamic. Stable charges, structures and unlabelled values are HSE06's. A level at or just beyond an edge is of a localised state, and may lie inside the real gap, above all where HSE06's is too narrow. Another functional's values are for the same charges, from its own valence band, and may lie outside its own gap. They're left out where no such state was obtained in it, or its lowest isn't counted. A state isn't counted if a carrier has over 30% of its weight spread on the far half of the atoms, so shallow, hydrogen-like levels are missing, and such a donor or acceptor shows as charged across the gap. Nor is one in which the host breaks down at an extreme charge, by joining its anions with more holes than the parts bring or by further atoms leaving their sites, though most that have a milder charge's shape do count, as do most pairs with v_O at +2. Such states weren't searched in full. A state's energy is its cell's less the perfect cell's, with its electrons exchanged at the valence band's top and no reservoir for its atoms. Its nearest atoms are in Å from its middle. An atom's moment is the spin in its share of the cell, which can be a neighbour's dangling bond's. A small v is a vacancy.", "notes_with_values_in_HSE06_unless_they_name_another_method": [], "band_gap_eV": {"HSE06": 6.54, "PBE0": 7.28, "r2SCAN": 5.68}, "stable_charges_in_HSE06": [0, -1], "charge_transition_levels": [{"transition": "(0/-1)", "above_valence_band_eV": {"HSE06": 0.28, "PBE0": 0.64}, "below_conduction_band_in_HSE06_eV": 6.26}], "states": [{"method": "HSE06", "charge": 0, "stable_for_fermi_levels_eV": [0.0, 0.28], "net_spin_μB": 1, "structure": "One Na lies on a 6-fold site of Mg, with 6 O at 2.17 to 2.23 Å. Its largest moments, in μB, are 0.63 on O.", "energy_eV": {"HSE06": 443.195}, "of_which_Kumagai_Oba_correction_eV": 0, "nearest_atoms": ["Na 0.00 0.00 0.00", "O 0.01 0.00 -2.17", "O -2.21 0.00 0.07", "O 0.01 2.21 0.07", "O 2.21 0.00 0.08", "O 0.01 -2.21 0.07", "O 0.00 0.00 2.23", "Mg -2.08 0.00 -2.04", "Mg 0.01 2.08 -2.04", "Mg 0.01 -2.09 -2.04", "Mg 2.09 0.00 -2.04"]}, {"method": "HSE06", "charge": -1, "stable_for_fermi_levels_eV": [0.28, 6.54], "net_spin_μB": 0, "structure": "One Na lies on a 6-fold site of Mg, with 6 O at 2.22 Å.", "energy_eV": {"HSE06": 443.476}, "of_which_Kumagai_Oba_correction_eV": 0.204, "nearest_atoms": ["Na 0.00 0.00 0.00", "O 0.00 0.00 -2.22", "O 0.00 -2.22 0.00", "O 0.00 0.00 2.22", "O 0.00 2.22 0.00", "O 2.22 0.00 0.00", "O -2.22 0.00 0.00"]}], "search": {"charges_tried": [-3, -2, -1, 0, 1, 2], "r2SCAN_relaxations_in_the_small_cell": 226, "r2SCAN_relaxations_in_the_main_cell": 9, "HSE06_relaxations": 14}, "host_crystal": {"lattice": "relaxed in r²SCAN", "primitive_cell_Å": ["2.1022 -2.1022 0.0000", "-2.1022 0.0000 -2.1022", "2.1022 2.1022 0.0000"], "atoms_Å": ["Mg 0.0000 0.0000 0.0000", "O 2.1022 0.0000 0.0000"], "static_permittivity_in_r2SCAN_xx_yy_zz": [9.8, 9.8, 9.8], "supercells": {"small": {"atoms": 78, "nearest_image_Å": 9.9}, "main": {"atoms": 160, "nearest_image_Å": 12.6, "matrix": [[1, 4, 5], [-1, -2, 3], [3, -2, -1]], "k_point": [0.23, -0.23, -0.25]}, "large": {"atoms": 350, "nearest_image_Å": 16}}}, "run_times": ["search of many r²SCAN relaxations, four at a time, in the small cell, 6 runs (78 atoms): 157 to 1,695 s each on 16 vCPUs (AMD EPYC).", "r²SCAN relaxation, in the main cell, 10 runs: 39 to 147 s each on 8 vCPUs (AMD EPYC).", "HSE06 band edges, in the primitive cell (2 atoms): 10 s on 32 vCPUs (AMD EPYC).", "r²SCAN band edges, in the primitive cell, 2 runs (2 atoms): 6 to 21 s each on 32 vCPUs (AMD EPYC).", "HSE06 relaxation, in the main cell, 15 runs: 5 to 32 s each on one H100.", "r²SCAN relaxation, in the large cell, 3 runs: 5 to 8 s each on one H100.", "PBE0 relaxation, in the main cell, 4 runs: 5 to 16 s each on one H100.", "PBE0 band edges, in the primitive cell (2 atoms): 7 s on 32 vCPUs (AMD EPYC)."]}